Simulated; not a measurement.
{"formula": "K3P6N11", "space_group": "P4_132", "property": "point defect", "of": {"defect": "interstitial K"}, "method": {"name": "HSE06 supercell at one k-point, with the atoms held where r²SCAN left them after a search in PBEsol, and corrected for its size", "program": "VASP 6.6.1, with our DFT code for the band gap and the permittivities, and pydefect 0.10.1 for the correction"}, "notes": ["Charges from +1 to −1 were calculated, in a supercell of 80 atoms whose images lie 10.4 Å apart. There, at one mean-value k-point, away from Γ, VASP relaxed seven defect structures with PBEsol, and then, with r²SCAN, the best at each charge that the defect held. A relaxation stops, often at its first step in the second functional, once it is predicted to gain under 4 meV more in the first or 8 meV in the second, and that gain is counted. One that runs out of steps may have up to 50 meV left. The size correction (after Kumagai and Oba) uses a static permittivity of 8.5.", "Only its likeliest places were calculated, so a lower one may have been missed. Only the nearest neighbours are listed, so longer bonds may be left out.", "The remaining notes are on the crystal's structure and ground state.", "The gap in r²SCAN is typically 20 to 30% too narrow, by our tests."], "caution": "Some of these results are doubtful; see the notes after them.", "values": {"host_band_gap_eV": 5.39, "stable_charges": [1, 0], "transition_levels": [{"charges": "+1/0", "above_valence_band_eV": 5.05, "below_conduction_band_eV": 0.34}]}, "structure": {"cell": {"a": 10.409}, "sites": [["K", "4a", 0.375, 0.375, 0.375], ["K", "8c", 0.7506, 0.7506, 0.7506], ["P", "24e", 0.0334, 0.8221, 0.5516], ["N", "8c", 0.2037, 0.2037, 0.2037], ["N", "12d", 0.125, 0.1976, 0.4476], ["N", "24e", 0.0139, 0.3556, 0.2791]], "relaxed_in": "r²SCAN", "starting_structure": "a calculated one from the Materials Project"}, "ground_state": {"method": "r²SCAN", "program": "our DFT code", "energy_above_hull_meV_per_atom": 0, "magnetic_order": "none"}, "notes_on_the_results": {"notes": ["VASP then ran HSE06 on three of the defect's structures and on the perfect cell, with the atoms held. Those are the states that were stable in r²SCAN or might become so, and the hybrid hasn't tested any other charge. The valence-band top is the perfect cell's highest level, moved by r²SCAN's step from its k-point to the true top, and the gap of 5.4 eV is HSE06's by our DFT code.", "As the Fermi level rises through the gap, the defect's charge goes from +1 to 0. (+1/0) lies 5.05 eV above the valence-band top and 0.34 eV below the conduction-band bottom. No negative state was found to be stable in the gap (though the crossing (0/−1) lies only 0.24 eV inside the conduction band).", "Counting from the valence-band top, the study from r²SCAN's energies, in the same gap, has (+1/0) at 4.96 eV.", "At a charge of +1, it has 3 N at 2.64 Å and 2 K at 2.86 Å. At a charge of 0, with one unpaired electron and 52% of the atoms' spin on two K, it has 5 N at 2.71 to 3.29 Å, 2 K at 3.02 Å and 3 P at 3.19 to 3.26 Å, and one K atom has moved 1.5 Å away from it.", "HSE06 often makes so wide a gap too narrow, by a few tenths of an eV or, in the widest, by over 2 eV, so levels may lie further from one edge or both than is given, and one just inside the true gap may be missed."], "on_the_method": {"known_error": "This sort of defect wasn't checked systematically, but donors' levels deeper than 0.1 eV were 0.3 eV from measured ones on average, and anion vacancies' 0.5 eV."}}, "run_times": {"this_property": ["Our DFT code, r²SCAN single point (80 atoms, 3×3×3 k-mesh): 14 s on 16 vCPUs (Intel Xeon).", "Our DFT code, HSE06 single point (80 atoms, 4 k-points): 1.7 min on 32 vCPUs (Intel Xeon).", "Our DFT code, r²SCAN single point with band energies (80 atoms, 3×3×3 k-mesh, bands at 4 k-points): 13 s on 16 vCPUs (AMD EPYC).", "Our DFT code, r²SCAN DFPT Γ-point phonons, permittivity and Born charges with their ground state (80 atoms, 3×3×3 k-mesh, further k-points of its own for the field's response): 4.7 min on 16 vCPUs (AMD EPYC).", "pydefect, finite-size charge corrections, 9 runs: 2 to 4 s each on 4 vCPUs, summing to 24 s.", "Its runs, timed or not, include those on the perfect crystal, and the semilocal search for the defect's structures."]}}